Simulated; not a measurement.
{"property": "core-level binding energies and their shifts (XPS)", "surface": "Si₀.₅Ge₀.₅(100), with OH on each dimer's Si and H on its Ge, on alternate sides of the row", "species": "Si2H6 (disilane), after a reaction on the surface. It is split into SiH3 (bonded to the surface's Si) and H4OSi (with OH from the slab, with no bond to the surface). Within the adsorbate 1 Si–Si bond opened. Within the slab 1 Si–O bond opened.", "structure_from": "r²SCAN+rVV10 in our DFT code relaxed it, after a search with a learned potential. That search was for the whole adsorbate and met this product on the way, so other products may lie lower, and the barrier to it wasn't calculated. In that functional it lies at -0.84 eV from the clean slab and the free adsorbate.", "series": ["Core levels of the products of the adsorption of Si2H6 on the hydroxylated (100) faces of Si and Ge, changing the share of Ge", "Core levels of the products of the adsorption of Si2H6 on Si₀.₅Ge₀.₅(100), changing how the surface is ended"], "slab": "The slab was cut from the bulk crystal, with 7 atomic layers and an H-capped back. The lowest 2 layers and their H are held. The best arrangements from annealing with the learned potential PET-MAD-S were at most 0.01 eV lower in DFT. Here its cell has 30 Si, 28 Ge, 30 H and 4 O in all, on 1.22 nm², which makes 0.82 of the added species per nm². The alloy is one random arrangement, with each layer half Ge and every dimer Si–Ge, whereas Ge gathers at a real face.", "definition": "A binding energy is the energy that takes one electron out of that atom's core shell, with the other electrons relaxed and the nuclei held, as in the main line of an X-ray photoelectron spectrum (XPS). It counts from the clean face's vacuum level, with the substrate's own lines held where they are on the clean face, as spectra are aligned in practice. A measured spectrum counts from the sample's Fermi level, and so lies several eV lower, so it's the distances between the lines here, the substrate's included, that compare with one. A shift is this line less the other, so that a positive one is a higher binding energy. Its initial-state part is the change in the depth of the shell's Kohn–Sham level without a hole, and its final-state part is the rest, which is negative where the hole is better screened. Satellites, multiplets and vibrations are left out.", "method": "Plane-wave PAW DFT in VASP 6.6.1, in r²SCAN, HSE06 and PBEsol, all on that one structure, with a cutoff of 450 eV, real-space projectors, Gaussian smearing of 0.05 eV, a shifted 2×2 mesh, and the Coulomb kernel cut off across the vacuum. The PAW files are Si_GW, Ge_d, H and O. Each energy is the difference of two self-consistent total energies, with and without the hole (ΔSCF). The hole is spherical and has no spin, and the rest of the core is frozen. The runs have no spin. The electron leaves the slab. Our own classical correction turns the thin slab, with a hole in every cell, into a thick solid with one hole. It treats the hole as a charge in a layered dielectric (after Komsa and Pasquarello, Phys. Rev. Lett. 110, 095505, 2013), whose permittivity is the slab's own answer to a field in r²SCAN. With a hole the bands' fillings are held, with few or no empty bands, so VASP's warnings of too few bands and of their order are expected. The energy is minimised until a step gains under 3 meV, or for at most 16 steps (twice, if those still gain over 30), in PBEsol from the ground state's orbitals, and then in each other functional from the last one's. That aims at the state which grows out of the ground state, though where the hole pulls an empty level down, electrons can drift into it. Ge's 3d shell is in the valence, so a hole in its 3p shell stands in for one in 3d. HSE06 took one point of that mesh, plus r²SCAN's change from there to the whole mesh. Charges are Bader's, from critic2, and count the hole's own. They're only a rough guide to a shift, since a hole makes its atom's basin swell, and the border between two atoms of one element moves easily. So a species' gain of Bader electrons overstates what the hole draws from the slab, most of all where its atom is bonded to the surface. A bond here is a distance within about 0.4 Å of the sum of two covalent radii. For H that is 0.3 Å, so a line's fragment may be named without an H that bridges to the surface.", "scale": "The calculation gives only differences, so each functional is made to match one measured line of each element, which no shift depends on: Si 2p3/2 at 107.1 eV in SiH4 gas (our estimate from the 107.3 eV that Ozaki et al., 2016 give for Si 2p, which we take for the doublet's centre); O 1s at 539.9 eV in H2O gas (as given by Ozaki et al., 2016); Ge 3d5/2 at 36.85 eV in GeH4 gas (our estimate from the unresolved doublet's 36.9 eV in Perry and Jolly, 1973, on a later calibration).", "known_errors": "Our lab check was on bare and ended faces of Si, Ge, diamond and SiC, small organic molecules on Si and Ge, and bare III–V faces. r²SCAN missed 31 measured shifts between two lines of one element in one sample by 0.12 eV on average, or 25% of their mean size (HSE06 by 0.12 eV and PBEsol by 0.14 eV), and by 0.6 at most, and had the right sign in 24 of the 25 of 0.2 eV or more. It missed 6 distances between lines of unlike elements by 0.17 eV on average, or 0.06% (HSE06 by 0.16 eV and PBEsol by 0.24 eV), and by 0.3 at most. In a change of those from one species or surface to another it missed by 0.23 eV, or 25% of the changes' mean size. That met our own marks. It had no case like this one, with such a species on this sort of substrate, so these values' errors may be larger. On the molecules by which we chose the PAW files, r²SCAN's shifts differed on average from those of all-electron PySCF, whose whole core relaxes, by 0.18 eV for Si (7%; 6 molecules; 0.11 eV in the final-state part alone), 0.03 eV for O (2%; 8 molecules; 0.05 eV in the final-state part alone) and 0.04 eV for Ge (1%; 5 molecules; 0.10 eV in the final-state part alone). In tests on a few insulators and semiconductors, a line moved by 0.03 eV on average and 0.16 at most with the holes twice as far apart, at the same coverage (21 holes, in PBEsol); by 0.03 eV on average and 0.10 at most with a thicker slab (9 holes, in PBEsol); by 0.01 eV on average and 0.08 at most with a finer k-mesh (15 holes, in PBEsol); by 0.03 eV on average and 0.13 at most with a cutoff of 600 eV and exact projectors (9 holes, in r²SCAN). Between our thin slabs of one compound, the distance of the substrate's own lines from each other varies by up to about 0.4 eV (0.7 in SrTiO₃). No shift of a surface species from a free molecule was checked against measurements, and such a one also has the error of the face's vacuum level. The lines are for this coverage, and include the field of the species in the other cells. In three PBEsol tests outside metals, a quarter of the coverage moved a line by 0.14 to 0.37 eV, or 14 to 27% of the species' change to the vacuum level. A line also depends on its structure: bonds 0.02 Å shorter moved one molecule's Hf 4f by 0.22 eV.", "substrate": {"about": "Its own lines are of a hole on one atom near the clean slab's middle, which is only 6 Å under its outermost atoms, moved by their initial-state shifts to the mean of that element's atoms there.", "binding_energy_eV": {"Si 2p3/2": {"r²SCAN": 103.64, "HSE06": 103.74, "PBEsol": 103.76}, "Ge 3d5/2": {"r²SCAN": 33.32, "HSE06": 33.42, "PBEsol": 33.37}}, "standard_deviation_of_those_atoms'_levels_in_r²SCAN_eV": {"Si": 0.15, "Ge": 0.1}, "electronic_permittivity_in_the_slab's_middle_in_r²SCAN": 12.3, "change_of_the_vacuum_level_from_the_clean_face's_in_r²SCAN_eV": 0.05}, "lines": [{"line": "Si 2p3/2", "atom": "Si1", "which_is": "Si in SiH3, bonded to 3 H, and to Si of the surface", "atoms_like_it_with_itself": 1, "bond_lengths_ang": {"H": [1.49, 1.49, 1.49], "surface Si": [2.33]}, "height_over_the_clean_face's_outermost_heavy_atom_ang": 0.6, "binding_energy_eV": {"r²SCAN": 104.48, "HSE06": 104.54, "PBEsol": 104.46}, "shifts": [{"from": "the substrate's own line", "eV": {"r²SCAN": 0.85, "HSE06": 0.81, "PBEsol": 0.7}, "initial-state_part_in_r²SCAN_eV": -0.33, "final-state_part_in_r²SCAN_eV": 1.18}, {"from": "free Si2H6's Si bonded to 3 H and Si", "eV": {"r²SCAN": -2.1, "HSE06": -2.06, "PBEsol": -2.16}, "initial-state_part_in_r²SCAN_eV": -0.1, "final-state_part_in_r²SCAN_eV": -2.0}], "in_r²SCAN": {"bader_charge_without_and_with_the_hole_e": [1.89, 0.85], "species'_gain_of_bader_electrons_with_the_hole": 0.81, "correction_for_the_hole's_images_already_included_eV": 2.72}}, {"line": "Si 2p3/2", "atom": "Si2", "which_is": "Si in SiH3, bonded to 3 H, and to O of the surface", "atoms_like_it_with_itself": 1, "bond_lengths_ang": {"H": [1.48, 1.48, 1.48], "surface O": [1.66]}, "height_over_the_clean_face's_outermost_heavy_atom_ang": 3.0, "binding_energy_eV": {"r²SCAN": 106.53, "HSE06": 106.57, "PBEsol": 106.41}, "shifts": [{"from": "the substrate's own line", "eV": {"r²SCAN": 2.89, "HSE06": 2.84, "PBEsol": 2.65}, "initial-state_part_in_r²SCAN_eV": 0.34, "final-state_part_in_r²SCAN_eV": 2.55}, {"from": "free Si2H6's Si bonded to 3 H and Si", "eV": {"r²SCAN": -0.05, "HSE06": -0.02, "PBEsol": -0.21}, "initial-state_part_in_r²SCAN_eV": 0.57, "final-state_part_in_r²SCAN_eV": -0.62}], "in_r²SCAN": {"bader_charge_without_and_with_the_hole_e": [2.78, 2.12], "species'_gain_of_bader_electrons_with_the_hole": 0.4, "correction_for_the_hole's_images_already_included_eV": 3.33}}, {"line": "Si 2p3/2", "atom": "Si3", "which_is": "surface Si bonded to Si and 2 Ge, and to Si of the species", "atoms_like_it_with_itself": 1, "bond_lengths_ang": {"Si": [2.36], "Ge": [2.4, 2.45], "species Si": [2.33]}, "height_over_the_clean_face's_outermost_heavy_atom_ang": -1.6, "binding_energy_eV": {"r²SCAN": 103.67, "HSE06": 103.78, "PBEsol": 103.8}, "shifts": [{"from": "the substrate's own line", "eV": {"r²SCAN": 0.04, "HSE06": 0.05, "PBEsol": 0.04}, "initial-state_part_in_r²SCAN_eV": -0.08, "final-state_part_in_r²SCAN_eV": 0.12}], "in_r²SCAN": {"bader_charge_without_and_with_the_hole_e": [0.2, -1.1], "correction_for_the_hole's_images_already_included_eV": 2.43}}, {"line": "O 1s", "atom": "O4", "which_is": "surface O bonded to H, and to Si of the species", "atoms_like_it_with_itself": 1, "bond_lengths_ang": {"H": [0.97], "species Si": [1.66]}, "hydrogen_bonds": ["accepted from O, 1.74 Å from the H"], "height_over_the_clean_face's_outermost_heavy_atom_ang": 1.4, "binding_energy_eV": {"r²SCAN": 537.4, "HSE06": 537.38, "PBEsol": 537.35}, "in_r²SCAN": {"bader_charge_without_and_with_the_hole_e": [-1.45, -0.89], "correction_for_the_hole's_images_already_included_eV": 3.07}}], "agreement_of_the_functionals": {"shifts_whose_sign_they_agree_on": 3, "shifts_whose_sign_they_disagree_on": 0, "other_shifts_within_0.1_eV_of_zero_in_one_or_more": 2, "their_mean_span": "0.14 eV, or 12% of the shifts' mean size"}, "clean_face's_top_atoms'_binding_energies_in_r²SCAN_eV": ["O bonded to H and Si, 0.0 Å deep: 536.54", "Si bonded to O and 3 Ge, 1.5 Å deep: 104.56", "Si bonded to O, Si and 2 Ge, 1.6 Å deep: 104.53", "Si bonded to O, 2 Si and Ge, 1.6 Å deep: 104.51"], "structure": {"about": "In Å, with z along the outward normal. The atoms with lines are numbered, and the rest of the species and the slab's nearest atoms follow.", "cell_ang": [[11.067, 0.0, 0.0], [0.0, 11.067, 0.0], [0.0, 0.0, 25.0]], "atoms": ["Si1 0.00 0.00 0.00", "Si2 -3.40 0.88 2.38", "Si3 0.54 -0.67 -2.17", "O4 -3.67 0.80 0.74", "H 1.22 0.28 0.80", "H -0.79 -1.06 0.69", "H -0.82 1.24 -0.05", "H -1.95 0.81 2.68", "H -4.10 -0.29 2.94", "H -3.95 2.13 2.95", "H -3.26 1.48 0.19", "H -5.02 0.09 -0.09", "Si 1.47 1.09 -3.44", "Ge -1.30 -1.67 -3.34", "Ge 2.25 -2.43 -2.14", "H -2.83 2.90 -0.73", "O -5.75 -0.32 -0.60", "H 2.83 2.40 -0.73", "H -2.70 -3.25 -0.70", "H 2.65 -2.77 -0.69", "Si 2.76 -0.21 -4.93"]}, "run_times": ["the ground state of a slab in VASP, in PBEsol and then r²SCAN, with its answer to a field (92 atoms): 868 s on 16 vCPUs (Intel Xeon).", "the ground state of a slab in VASP, in PBEsol and then r²SCAN and then HSE06 (92 atoms): 1,378 s on 16 vCPUs (Intel Xeon).", "a core hole of a slab in VASP, in PBEsol and then r²SCAN, 4 runs (92 atoms): 491 to 642 s each on 16 vCPUs (AMD EPYC, Intel Xeon).", "a core hole of a slab in VASP, in PBEsol and then r²SCAN and then HSE06, 4 runs (92 atoms): 750 to 1,235 s each on 16 vCPUs (AMD EPYC, Intel Xeon)."]}